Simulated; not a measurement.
{"formula": "Cs2ZnSiO4", "space_group": "Cmc2_1", "property": "orbital make-up of the electronic states", "method": {"name": "r²SCAN, with Löwdin's projections of the states", "program": "our DFT code", "known_error": "In our tests on 61 crystals, our DFT code and VASP agreed within 0.05 eV on a centre and 1 point on a share nine times in ten, but another choice of orbitals often changes a share by 10 to 60% of itself, and typically moves a centre by 0.1 eV, or by 0.3 for an early metal's d and 0.7 for a metal's p."}, "notes": ["Our DFT code projects the states on free atoms' orbitals, made orthogonal by Löwdin's method, and our own script averages over energy, so counts and shares are approximate.", "A shell's centre is the mean energy of the middle 80% of its filled states, over all its element's atoms, and its marks are the means around their 10% and 90% points. Its count includes its share of the bonds, so a formally empty shell has one too.", "What a shell has below the lowest energy that is counted, as in the 2s bands of N, O and F, is left out, so its count can be short.", "In our tests against measurement (in arXiv:1505.05245 and arXiv:2007.11150), r²SCAN put the d states of Zn and Cd 1.6 to 3.2 eV too high.", "Energies are from the valence-band top, and states are counted down to −12 eV, or −17 for Cs 5p and Zn 3d. A shell may have gaps between its marks, so its centre is a mean and needn't be a level. Weight in a distant band can pull a mark far out, and the centre too.", "The shares of the highest filled and the lowest empty state are means over any states that are degenerate with them. Those within 0.3 eV can differ, since a flatter band nearby can outweigh that state.", "The empty d shell of Cs isn't projected on, so the other atoms' shares take in part of that weight.", "These states are calculated without spin–orbit coupling, which would split Cs 5p.", "The remaining notes are on the crystal's structure and ground state.", "The gap in r²SCAN is typically 20 to 30% too narrow, by our tests."], "caution": "Some of these results are doubtful; see the notes after them.", "values": {"filled_shells": {"Cs 5p": {"electrons_per_atom": 5.9, "centre_eV": -7.03, "lower_mark_eV": -7.6, "upper_mark_eV": -6.0}, "Zn 3d": {"electrons_per_atom": 9.9, "centre_eV": -4.35, "lower_mark_eV": -5.3, "upper_mark_eV": -2.1}, "Si 3p": {"electrons_per_atom": 0.9, "centre_eV": -3.58, "lower_mark_eV": -6.1, "upper_mark_eV": -1.7}, "O 2p": {"electrons_per_atom": 5.3, "centre_eV": -2.05, "lower_mark_eV": -5.4, "upper_mark_eV": -0.2}}, "shares_within_0.3_eV_of_the_valence_band_top_percent": {"O 2p": 89, "Zn 3d": 8, "the rest": 3}, "shares_within_0.3_eV_of_the_conduction_band_bottom_percent": {"O 2p": 4, "Si 3p": 1, "the rest": 95}, "shares_of_the_highest_filled_state_percent": {"O 2p": 89, "Zn 3d": 8, "the rest": 3}, "shares_of_the_lowest_empty_state_percent": {"O 2p": 2, "Si 3p": 1, "the rest": 97}}, "structure": {"cell": {"a": 5.831, "b": 12.522, "c": 8.102}, "sites": [["Cs", "4a", 0, 0.0745, 0], ["Cs", "4a", 0, 0.408, 0.1435], ["Zn", "4a", 0, 0.208, 0.4181], ["Si", "4a", 0, 0.3008, 0.7059], ["O", "4a", 0, 0.1718, 0.6634], ["O", "4a", 0, 0.3552, 0.5197], ["O", "8b", 0.2277, 0.339, 0.8077]], "relaxed_in": "r²SCAN", "starting_structure": "a guess, made by putting other elements into another crystal's structure, and relaxing or resizing it with learned potentials"}, "ground_state": {"method": "r²SCAN", "program": "our DFT code", "energy_above_hull_meV_per_atom": 0, "magnetic_order": "none"}, "notes_on_the_results": {"notes": ["The highest energy at which Cs 5p holds most of the states is −6.42 eV, with no empty range between that and the next filled states.", "The rest of the states lies in shells that aren't named, such as most elements' outer s, or in no orbital, as between the atoms. At the conduction-band bottom it is so large that the named shells are a poor description. Most metals' empty p shells aren't projected on, so their neighbours' counts and shares take in part of that weight."]}, "run_times": {"this_property": ["Our DFT code, r²SCAN single point with density of states (16 atoms, 75 k-points, 847-point k-mesh for the density of states): 73 s on 16 vCPUs (Intel Xeon)."]}}